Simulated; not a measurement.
{"subject": "A step of wet etching: the Si–Ge bond of SiH₂(GeH₃)–GeH₃, attacked in water by H₂F₃⁻, with 3 further water molecules", "context": "The cluster is a free molecule that stands for one site of SiGe, with no lattice to hold it. The etchant is met in concentrated HF. Clusters and etchants are crossed systematically, so this needn't be a workable etch, and one step's rate isn't a film's etch rate.", "cluster_smiles": "[GeH3][SiH2:1][GeH3:2]", "etchant_smiles": "[F-:3].F.F", "numbered_atoms": "1 is the centre, 2 leaves it, and 3 or an atom like it attacks. Protons on N, O, S and halogens are free to move, so the names are of the starting forms.", "total_charge": -1, "method": {"search": "A learned potential (OrbMol-v2), with a correction for the solvent that we fitted to DFT, searched at random for the complexes, intermediates and saddles, with protons passing directly or by way of the other molecules. It kept only paths on which the named etchant breaks the named bond, though a water may bind the centre too, and which leave the cluster's other bonds whole. So an attack by another of the molecules, on another bond or on a capping group may be faster. Most of that search ran on a quicker network that we taught to copy the potential, which then refined the lowest. All structures are closed shells, so no path by way of radicals, or of the solid's own electrons and holes, was searched.", "structures_and_vibrations": "B3LYP-D4 in PySCF, in a C-PCM continuum of water with SMD's radii (but at least 2 Å for metals), then converged the lowest candidates, followed each saddle downhill to both its ends by relaxations in short steps, and gave the vibrations, by differences of its forces. Its basis is def2-SVP on H to F, and def2-TZVP on heavier atoms without the main groups' f functions, with diffuse functions on N, chalcogens and halogens. Every structure, vibration and energy here is from DFT or beyond. ", "energies": "Final energies are single points by PySCF, in the def2-TZVPD basis with density fitting, in SMD's continuum of water at 25 °C, with SMD18's radii for Br and I and at least 2 Å for each metal. Elements past Kr have def2's scalar-relativistic core potentials, and there is no other relativity, no spin–orbit coupling and no counterpoise correction. The second continuum is C-PCM, with 1.2 times the van der Waals radii (1.32 Å for H, and at least 2.4 Å for metals) and no surface tensions. The values in a vacuum are on the same structures. There most ions with two or more negative charges don't bind their last electrons, which only the basis holds in. CCSD(T) is a composite estimate of its basis limit in a vacuum, with ωB97M-V's solvation energy added: Hartree–Fock in quadruple zeta, MP2's correlation extrapolated from triple and quadruple zeta (both by PySCF), and Psi4's DLPNO-CCSD(T) less its local MP2 in triple zeta, with its normal cut-offs, but for a tight one on pairs and looser ones on triples. The bases are jun-cc-pV(n+d)Z for H, B to F and Al to Cl, cc-pwCVnZ for the d block, and aug-cc-pwCVnZ less its highest diffuse shell for the heavier p block, with core potentials from Cu on. The d block's outer cores and the heavier p block's d shells are correlated, and other cores are frozen. On 14 small reactions of ours, the local approximation was 0.014 eV (0.6% of their mean size) from canonical CCSD(T) on average, and at most 0.04 eV (3%), and bound every complex a little too weakly.", "charges_and_bond_orders": "Charges, Wiberg's bond orders (both in intrinsic atomic orbitals) and frontier levels are ωB97M-V's in SMD. Atoms are numbered by their lines in that point's own structure, and angles are in degrees.", "free_energies": "A free energy adds to each method's energy the zero-point and thermal terms of a rigid rotor and harmonic oscillator, with Grimme's free-rotor entropy for soft modes, at 1 mol/L. Each state is the lowest arrangement that was found for it, with no symmetry number or entropy of conformers, so values are for one bond. Changes of conformer and of hydrogen bonds, the moves of protons away from an intermediate's centre or within the reactants' and products' complexes, and a metal's uptake of water are all taken to be fast.", "barriers_and_rates": "The barrier is the largest rise in free energy along the path, from the separate reactants, their complex, or any intermediate that is reached before that rise's top. B3LYP-D4, with estimated thermal terms, judges which minima off the path are so reached. But where such a minimum seemed deep enough to raise the barrier, and its way in lay within about 30 kJ/mol of that top, ωB97M-V at 25 °C settles it for all methods. Every method's barrier is along the path that is lowest by ωB97M-V, which needn't be its own lowest. Rates are Eyring's, with no tunnelling or recrossing. The continuum is that of pure water at 25 °C at every temperature, which is a rough stand-in for a hot or concentrated bath, and its own entropy is counted in the energy. Bringing molecules together costs a gas's entropy here, so a barrier from the separate reactants probably grows too fast with temperature, by roughly 15 kJ/mol in 100 K, and these rates give no reliable activation energy."}, "known_errors": "These calculations missed their check against measurements, in every method. On 31 measured rates of molecules in water, ωB97M-V's barriers are 13 kJ/mol (17%) off on average, which is over a hundredfold in rate. It orders 49 of 53 clearly different pairs of molecules' rates rightly, but its differences are about as far off as the measured ones are large. Against 19 etch rates of Si, Ge and their compounds, each taken as one site's barrier, it's 27 kJ/mol (30%) off, and orders only 16 of 21 clear pairs rightly, so it doesn't predict selectivities. Its 22 activation energies are 30 kJ/mol (51%) too low on average. No molecule tested an oxidation, fluoride's attack on Si, or any bond of Si or Ge but Si–O, and nothing tested HfO₂, ZrO₂, a low-k film or any III–V compound but AlN. For bonds of Ge, ωB97M-V rightly makes SiGe slower than Si in TMAH, but with a barrier 40 kJ/mol (46%) too high. That of Ge in H₂O₂ is 57 (83%) too high, which wrongly makes it slower than Si there, though it really etches far faster. In our own tests, three new searches in place of the one, with an earlier and less thorough way of following them up, moved 102 barriers by 4 kJ/mol (6%) on average, 13 of them by over 10, and by at most 26. Converging and vibrating the structures again in a triple-zeta basis on every atom moved 21 smaller cases' barriers by 1.2 kJ/mol (1.4%) on average, and by at most 4. The forces leave out the grid's response. Adding it, on a finer grid, moved 34 structures' free energies by 0.3 kJ/mol on average (0.4% of a typical barrier), and by at most 3.", "separate_reactants": {"about": "The zero of every level is the cluster alone at 1 mol/L, and the etchant together with its waters at 1 mol/L, each in the continuum.", "cluster": {"centre": "Si2", "centre's_charge": 0.28, "centre's_neighbours": [{"atoms": "Si2–Ge3", "group": "GeH₃, which leaves", "length_ang": 2.39, "bond_order": 1.0, "charge": 0.23}, {"atoms": "Si2–Ge1", "group": "GeH₃", "length_ang": 2.391, "bond_order": 1.0, "charge": 0.23, "angle_from_the_leaving_atom": 111}, {"atoms": "Si2–H7", "group": "H", "length_ang": 1.488, "bond_order": 0.96, "charge": -0.12, "angle_from_the_leaving_atom": 110}, {"atoms": "Si2–H8", "group": "H", "length_ang": 1.488, "bond_order": 0.96, "charge": -0.12, "angle_from_the_leaving_atom": 109}], "highest_filled_eV": -9.557, "lowest_empty_eV": 1.316}, "etchant_with_its_waters": {"molecules": "HF₂⁻ + HF + 3 H₂O", "highest_filled_eV": -11.493}}, "mechanism": "associative: the centre takes a new group, and the bond breaks afterwards", "lowest_path_found": [{"point": "the reactants' complex", "molecules": "Ge₂SiH₈ + HF₂⁻ + HF + 3 H₂O", "free_energy_at_25_C_kJ_per_mol": {"ωB97M-V": 28.9, "PBE0-D3(BJ)": 29.7, "r²SCAN-D4": 28.6, "LC-ωPBE-D3(BJ)": 29.0, "ωB97M-V in C-PCM": 41.0}, "energy_without_thermal_terms_by_ωB97M-V_kJ_per_mol": -25.6, "centre": "Si2", "centre's_charge": 0.28, "centre's_neighbours": [{"atoms": "Si2–Ge3", "group": "GeH₃, which leaves", "length_ang": 2.391, "bond_order": 1.0, "charge": 0.23}, {"atoms": "Si2–Ge1", "group": "GeH₃", "length_ang": 2.389, "bond_order": 1.0, "charge": 0.23, "angle_from_the_leaving_atom": 110}, {"atoms": "Si2–H13", "group": "H", "length_ang": 1.488, "bond_order": 0.96, "charge": -0.11, "angle_from_the_leaving_atom": 110}, {"atoms": "Si2–H14", "group": "H", "length_ang": 1.483, "bond_order": 0.96, "charge": -0.12, "angle_from_the_leaving_atom": 110}]}, {"point": "saddle 1", "what": "Between the two ends of its descents, Si2–F5 forms, H18 moves from F5 to O8 and H23 moves from O8 to F6.", "unstable_mode_per_cm": "138i", "that_mode_mostly_changes": ["Si2–F5", "F5–H18"], "free_energy_at_25_C_kJ_per_mol": {"ωB97M-V": 68.7, "PBE0-D3(BJ)": 70.8, "r²SCAN-D4": 61.7, "LC-ωPBE-D3(BJ)": 74.3, "ωB97M-V in C-PCM": 77.0}, "energy_without_thermal_terms_by_ωB97M-V_kJ_per_mol": 10.1, "centre": "Si2", "centre's_charge": 0.48, "centre's_neighbours": [{"atoms": "Si2–Ge3", "group": "GeH₃, which leaves", "length_ang": 2.389, "bond_order": 0.98, "charge": 0.2}, {"atoms": "Si2–Ge1", "group": "GeH₃", "length_ang": 2.466, "bond_order": 0.86, "charge": 0.08, "angle_from_the_leaving_atom": 96}, {"atoms": "Si2–F5", "group": "F", "length_ang": 2.123, "bond_order": 0.18, "charge": -0.69, "hydrogen_bonds_accepted": 1, "angle_from_the_leaving_atom": 86}, {"atoms": "Si2–H13", "group": "H", "length_ang": 1.483, "bond_order": 0.93, "charge": -0.14, "angle_from_the_leaving_atom": 118}, {"atoms": "Si2–H14", "group": "H", "length_ang": 1.481, "bond_order": 0.93, "charge": -0.15, "angle_from_the_leaving_atom": 121}], "other_changing_bonds": [{"atoms": "F5–H18", "length_ang": 1.415, "bond_order": 0.21}, {"atoms": "F6–H23", "length_ang": 1.296, "bond_order": 0.28}, {"atoms": "O8–H18", "length_ang": 1.041, "bond_order": 0.62}, {"atoms": "O8–H23", "length_ang": 1.09, "bond_order": 0.55}], "other_imaginary_modes_counted_as_real_per_cm": ["21i"]}, {"point": "intermediate 1", "what": "an adduct", "molecules": "Ge₂SiH₈F⁻ + 2 HF + 3 H₂O", "free_energy_at_25_C_kJ_per_mol": {"ωB97M-V": 56.2, "PBE0-D3(BJ)": 60.6, "r²SCAN-D4": 52.0, "LC-ωPBE-D3(BJ)": 68.4, "ωB97M-V in C-PCM": 62.4}, "energy_without_thermal_terms_by_ωB97M-V_kJ_per_mol": -1.7, "centre": "Si2", "centre's_charge": 0.6, "centre's_neighbours": [{"atoms": "Si2–Ge3", "group": "GeH₃, which leaves", "length_ang": 2.396, "bond_order": 0.95, "charge": 0.17}, {"atoms": "Si2–Ge1", "group": "GeH₃", "length_ang": 2.539, "bond_order": 0.76, "charge": 0.0, "angle_from_the_leaving_atom": 91}, {"atoms": "Si2–F5", "group": "F", "length_ang": 1.864, "bond_order": 0.3, "charge": -0.67, "hydrogen_bonds_accepted": 1, "angle_from_the_leaving_atom": 91}, {"atoms": "Si2–H13", "group": "H", "length_ang": 1.487, "bond_order": 0.91, "charge": -0.16, "angle_from_the_leaving_atom": 119}, {"atoms": "Si2–H14", "group": "H", "length_ang": 1.487, "bond_order": 0.9, "charge": -0.17, "angle_from_the_leaving_atom": 122}]}, {"point": "held point 1", "what": "No lower saddle was found for this part, in which Si2–Ge3 breaks. In its place this is the structure relaxed with Si2–Ge3 held apart, from which DFT falls to the bonded side when it's let go.", "force_left_on_that_bond_eV_per_ang": 0.14, "free_energy_at_25_C_kJ_per_mol": {"ωB97M-V": 84.4, "PBE0-D3(BJ)": 97.9, "r²SCAN-D4": 87.9, "LC-ωPBE-D3(BJ)": 112.2, "ωB97M-V in C-PCM": 90.8}, "energy_without_thermal_terms_by_ωB97M-V_kJ_per_mol": 34.4, "centre": "Si2", "centre's_charge": 0.9, "centre's_neighbours": [{"atoms": "Si2–Ge3", "group": "GeH₃, which leaves", "length_ang": 3.905, "bond_order": 0.07, "charge": -0.4}, {"atoms": "Si2–Ge1", "group": "GeH₃", "length_ang": 2.391, "bond_order": 0.97, "charge": 0.2, "angle_from_the_leaving_atom": 73}, {"atoms": "Si2–F5", "group": "F", "length_ang": 1.66, "bond_order": 0.57, "charge": -0.59, "hydrogen_bonds_accepted": 1, "angle_from_the_leaving_atom": 179}, {"atoms": "Si2–H13", "group": "H", "length_ang": 1.476, "bond_order": 0.93, "charge": -0.15, "angle_from_the_leaving_atom": 77}, {"atoms": "Si2–H14", "group": "H", "length_ang": 1.478, "bond_order": 0.93, "charge": -0.15, "angle_from_the_leaving_atom": 74}]}, {"point": "intermediate 2", "what": "an intermediate with the bond broken and a new group on the centre", "molecules": "GeSiH₅F + GeH₃⁻ + 2 HF + 3 H₂O", "free_energy_at_25_C_kJ_per_mol": {"ωB97M-V": 79.1, "PBE0-D3(BJ)": 89.0, "r²SCAN-D4": 80.1, "LC-ωPBE-D3(BJ)": 105.8, "ωB97M-V in C-PCM": 85.8}, "energy_without_thermal_terms_by_ωB97M-V_kJ_per_mol": 24.0, "centre": "Si2", "centre's_charge": 0.86, "centre's_neighbours": [{"atoms": "Si2–Ge3", "group": "GeH₃, which leaves", "length_ang": 3.53, "bond_order": 0.08, "charge": -0.31}, {"atoms": "Si2–Ge1", "group": "GeH₃", "length_ang": 2.389, "bond_order": 0.97, "charge": 0.2, "angle_from_the_leaving_atom": 80}, {"atoms": "Si2–F4", "group": "F", "length_ang": 1.688, "bond_order": 0.52, "charge": -0.61, "hydrogen_bonds_accepted": 1, "angle_from_the_leaving_atom": 162}, {"atoms": "Si2–H13", "group": "H", "length_ang": 1.474, "bond_order": 0.92, "charge": -0.16, "angle_from_the_leaving_atom": 63}, {"atoms": "Si2–H14", "group": "H", "length_ang": 1.48, "bond_order": 0.92, "charge": -0.15, "angle_from_the_leaving_atom": 93}]}, {"point": "saddle 2", "what": "Between the two ends of its descents, H18 moves from F5 to O8, H19 moves from F6 to O7, H20 moves from O7 to F5 and H22 moves from O8 to Ge3.", "unstable_mode_per_cm": "1140i", "that_mode_mostly_changes": ["O8–H22", "Ge3–H22"], "free_energy_at_25_C_kJ_per_mol": {"ωB97M-V": 89.0, "PBE0-D3(BJ)": 96.6, "r²SCAN-D4": 80.0, "LC-ωPBE-D3(BJ)": 105.8, "ωB97M-V in C-PCM": 93.2}, "energy_without_thermal_terms_by_ωB97M-V_kJ_per_mol": 43.0, "centre": "Si2", "centre's_charge": 0.9, "centre's_neighbours": [{"atoms": "Si2–Ge3", "group": "GeH₃, which leaves", "length_ang": 3.681, "bond_order": 0.04, "charge": -0.12}, {"atoms": "Si2–Ge1", "group": "GeH₃", "length_ang": 2.39, "bond_order": 0.97, "charge": 0.21, "angle_from_the_leaving_atom": 77}, {"atoms": "Si2–F4", "group": "F", "length_ang": 1.661, "bond_order": 0.57, "charge": -0.59, "hydrogen_bonds_accepted": 1, "angle_from_the_leaving_atom": 160}, {"atoms": "Si2–H13", "group": "H", "length_ang": 1.474, "bond_order": 0.92, "charge": -0.16, "angle_from_the_leaving_atom": 59}, {"atoms": "Si2–H14", "group": "H", "length_ang": 1.482, "bond_order": 0.92, "charge": -0.15, "angle_from_the_leaving_atom": 92}], "other_changing_bonds": [{"atoms": "Ge3–H22", "length_ang": 1.883, "bond_order": 0.52}, {"atoms": "F5–H18", "length_ang": 1.443, "bond_order": 0.2}, {"atoms": "F5–H20", "length_ang": 1.426, "bond_order": 0.2}, {"atoms": "F6–H19", "length_ang": 1.08, "bond_order": 0.47}, {"atoms": "O7–H19", "length_ang": 1.286, "bond_order": 0.35}, {"atoms": "O7–H20", "length_ang": 1.036, "bond_order": 0.64}, {"atoms": "O8–H18", "length_ang": 1.034, "bond_order": 0.64}, {"atoms": "O8–H22", "length_ang": 1.224, "bond_order": 0.41}]}, {"point": "the products' complex", "molecules": "GeSiH₅F₂⁻ + GeH₄ + HF + 3 H₂O", "free_energy_at_25_C_kJ_per_mol": {"ωB97M-V": -49.0, "PBE0-D3(BJ)": -19.5, "r²SCAN-D4": -33.4, "LC-ωPBE-D3(BJ)": -33.5, "ωB97M-V in C-PCM": -41.9}, "energy_without_thermal_terms_by_ωB97M-V_kJ_per_mol": -101.4, "centre": "Si2", "centre's_charge": 0.99, "centre's_neighbours": [{"atoms": "Si2–Ge3", "group": "GeH₄, which leaves", "length_ang": 4.319, "bond_order": 0, "charge": 0.39}, {"atoms": "Si2–Ge1", "group": "GeH₃", "length_ang": 2.399, "bond_order": 0.94, "charge": 0.14}, {"atoms": "Si2–F4", "group": "F", "length_ang": 1.743, "bond_order": 0.45, "charge": -0.68, "hydrogen_bonds_accepted": 0}, {"atoms": "Si2–F6", "group": "F", "length_ang": 1.888, "bond_order": 0.34, "charge": -0.63, "hydrogen_bonds_accepted": 2}, {"atoms": "Si2–H13", "group": "H", "length_ang": 1.485, "bond_order": 0.9, "charge": -0.19}, {"atoms": "Si2–H14", "group": "H", "length_ang": 1.484, "bond_order": 0.9, "charge": -0.2}]}], "barrier": {"at_25_C_kJ_per_mol": {"ωB97M-V": 89.0, "PBE0-D3(BJ)": 97.9, "r²SCAN-D4": 87.9, "LC-ωPBE-D3(BJ)": 112.2, "ωB97M-V in C-PCM": 93.2}, "range_over_the_methods_kJ_per_mol": 24.3, "that_range_as_percent_of_ωB97M-V's_barrier": 27, "by_ωB97M-V_it_runs": "from the separate reactants to saddle 2", "its_parts_by_ωB97M-V_kJ_per_mol": {"energy_in_a_vacuum": -9.1, "the_continuum": 52.1, "zero_point_energy": -7.4, "thermal_enthalpy": 0.8, "minus_T_times_entropy": 52.7}, "the_same_rise_by_the_structures'_B3LYP-D4_kJ_per_mol": 105.1}, "rates": [{"celsius": 25, "barrier_by_ωB97M-V_kJ_per_mol": 89.0, "log10_of_the_rate_per_second_with_1_mol_per_L_of_etchant": {"ωB97M-V": -2.8, "PBE0-D3(BJ)": -4.4, "r²SCAN-D4": -2.6, "LC-ωPBE-D3(BJ)": -6.9, "ωB97M-V in C-PCM": -3.5}, "log10_of_the_dilute_rate_constant_from_the_separate_reactants_by_ωB97M-V_L_per_mol_s": -2.8}, {"celsius": 80, "barrier_by_ωB97M-V_kJ_per_mol": 99.2, "log10_of_the_rate_per_second_with_1_mol_per_L_of_etchant": {"ωB97M-V": -1.8, "PBE0-D3(BJ)": -3.0, "r²SCAN-D4": -1.5, "LC-ωPBE-D3(BJ)": -5.1, "ωB97M-V in C-PCM": -2.4}}], "net_reaction": {"about": "That bond's reaction with the neutral reagent, between separate molecules in the continuum with no explicit water, each at 1 mol/L but for water, which is pure. Against eight measured equilibria, ωB97M-V's net reactions are 28 kJ/mol (109%) too favourable for the four in which HF replaces a borate's OH, and 6 (47%) off on average for the rest. Against the NBS tables (Wagman et al., J. Phys. Chem. Ref. Data 11, Suppl. 2, 1982), ωB97M-V in SMD hydrates a lone HF 14 kJ/mol (43%) too weakly, and a water 4 kJ/mol (16%) too strongly, which by itself makes the side with HF too high.", "smiles": "F + [GeH3][SiH2][GeH3] >> F[SiH2][GeH3] + [GeH4]", "free_energy_at_25_C_kJ_per_mol": {"ωB97M-V": -91.7, "PBE0-D3(BJ)": -72.5, "r²SCAN-D4": -87.4, "LC-ωPBE-D3(BJ)": -81.4, "CCSD(T)": -86.2, "ωB97M-V in C-PCM": -91.9}, "energy_without_thermal_terms_by_ωB97M-V_kJ_per_mol": -83.6}, "other_saddles_or_held_points": {"about": "These are the structures' own B3LYP-D4 energies, with no thermal terms, above the reactants' complex. None is on the paths above.", "list": [{"between": ["the reactants' complex", "intermediate 2"], "is_a_saddle": true, "energy_kJ_per_mol": 93.9, "changing_bonds_ang": ["Si–Ge 2.94", "O–H 1.42", "O–H 1.07"]}]}, "starts_in_the_search": 8340, "series": ["Si–GeH₃, with H or GeH₃ on the centre, in which what changes is the number of GeH₃ groups on the centre", "Si(GeH₃)–GeH₃, with H or OH on the centre, in which what changes is the number of OH groups on the centre", "Si(GeH₃)–GeH₃, with H or F on the centre, in which what changes is the number of F groups on the centre", "MH₂ with two M′H₃ groups, one of which leaves, in which what changes is the elements M and M′", "SiH₂(GeH₃)–GeH₃ with each etchant"], "structures_ang": {"the separate cluster": ["Ge -1.961 -0.333 0.190", "Si 0.163 0.576 0.803", "Ge 1.845 -0.081 -0.761", "H -2.370 0.162 -1.212", "H -1.897 -1.874 0.157", "H -3.062 0.081 1.189", "H 0.534 0.108 2.167", "H 0.075 2.062 0.844", "H 1.973 -1.617 -0.805", "H 3.225 0.506 -0.394", "H 1.476 0.410 -2.177"], "the reactants' complex": ["Ge 2.197 0.195 2.238", "Si 1.679 -0.655 0.066", "Ge 2.042 1.052 -1.567", "F -1.532 0.149 2.458", "F -0.982 -3.185 -2.177", "F -2.357 -1.753 1.501", "O -1.781 0.939 -1.746", "O -2.483 -1.605 -1.129", "O -1.033 2.025 0.643", "H 3.717 0.432 2.367", "H 1.487 1.544 2.470", "H 1.768 -0.778 3.357", "H 2.544 -1.828 -0.235", "H 0.266 -1.106 0.022", "H 1.289 0.753 -2.883", "H 3.545 1.185 -1.892", "H 1.548 2.415 -1.038", "H -2.429 -1.663 -0.140", "H -1.169 1.335 1.339", "H -1.937 -0.799 1.987", "H -1.015 0.933 -2.341", "H -1.602 -2.514 -1.724", "H -2.218 -0.674 -1.359", "H -0.091 2.252 0.689", "H -1.453 1.349 -0.904"], "saddle 1": ["Ge 1.126 -1.108 -2.673", "Si 1.506 -0.778 -0.258", "Ge 2.108 1.528 -0.418", "F -2.890 -0.994 -0.296", "F 1.720 -0.549 1.842", "F -1.001 2.153 1.071", "O -1.891 1.050 -1.014", "O -0.360 0.478 2.645", "O -2.242 -1.345 2.324", "H -0.056 -0.241 -3.214", "H 2.308 -0.742 -3.622", "H 0.741 -2.559 -3.101", "H 2.598 -1.764 -0.074", "H 0.138 -1.181 0.143", "H 1.150 2.289 -1.364", "H 3.512 1.624 -1.069", "H 2.175 2.309 0.912", "H 0.535 0.051 2.330", "H -2.489 -1.280 1.373", "H -2.435 -0.107 -0.625", "H -1.164 0.886 -1.638", "H -1.062 -0.240 2.563", "H -0.637 1.255 1.933", "H -1.900 -2.245 2.436", "H -1.488 1.510 -0.204"], "intermediate 1": ["Ge 1.197 -1.023 -2.655", "Si 1.619 -0.794 -0.162", "Ge 2.157 1.527 -0.420", "F -2.862 -1.133 -0.286", "F 1.824 -0.660 1.686", "F -0.973 2.083 1.109", "O -1.851 0.904 -1.075", "O -0.332 0.441 2.673", "O -2.164 -1.475 2.344", "H -0.036 -0.178 -3.154", "H 2.296 -0.593 -3.688", "H 0.813 -2.456 -3.170", "H 2.722 -1.791 -0.185", "H 0.228 -1.259 0.082", "H 1.132 2.258 -1.319", "H 3.520 1.656 -1.151", "H 2.282 2.346 0.889", "H 0.519 0.027 2.362", "H -2.464 -1.379 1.414", "H -2.415 -0.273 -0.633", "H -1.121 0.713 -1.692", "H -1.021 -0.282 2.602", "H -0.661 1.320 1.844", "H -2.961 -1.351 2.882", "H -1.451 1.372 -0.296"], "held point 1": ["Ge -0.908 2.477 -2.208", "Si -0.376 0.325 -1.312", "Ge -1.678 2.496 1.662", "F 2.432 -0.933 1.730", "F 0.141 -0.608 -2.584", "F -0.973 -2.433 1.449", "O 1.907 -2.782 -2.075", "O 1.603 -2.884 0.609", "O -0.173 -0.415 2.480", "H -0.909 2.389 -3.749", "H 0.141 3.519 -1.779", "H -2.299 2.943 -1.744", "H 0.763 0.322 -0.372", "H -1.536 -0.406 -0.762", "H -3.193 2.679 1.191", "H -1.190 3.926 1.148", "H -1.936 2.967 3.169", "H -0.564 0.424 2.100", "H 0.638 -2.862 0.786", "H 2.817 -2.549 -2.318", "H -0.671 -1.543 1.885", "H 2.105 -1.776 1.218", "H 1.710 -2.835 -0.380", "H 1.364 -2.041 -2.401", "H 0.784 -0.399 2.257"], "intermediate 2": ["Ge 1.280 2.099 -1.266", "Si 0.897 1.294 0.950", "Ge 2.821 -1.378 -0.322", "F -0.418 2.225 1.450", "F -1.488 0.095 -1.879", "F -3.440 -0.617 1.524", "O -2.731 1.231 0.160", "O -0.414 -1.897 -1.192", "O -1.512 -2.534 1.174", "H 2.562 2.960 -1.273", "H 1.467 0.958 -2.280", "H 0.108 2.991 -1.729", "H 0.345 -0.061 1.131", "H 1.916 1.666 1.957", "H 3.553 -1.955 0.981", "H 2.591 0.088 0.359", "H 4.178 -0.911 -1.033", "H -0.970 -0.804 -1.563", "H -3.137 0.184 0.946", "H -2.276 0.845 -0.632", "H -2.038 1.724 0.642", "H 0.566 -1.782 -1.035", "H -0.798 -2.149 -0.303", "H -0.856 -2.413 1.877", "H -2.204 -1.862 1.356"], "saddle 2": ["Ge 1.341 2.180 -1.306", "Si 0.737 1.526 0.912", "Ge 2.652 -1.380 -0.285", "F -0.562 2.474 1.329", "F -1.355 0.356 -1.603", "F -3.336 -0.740 1.556", "O -2.870 1.126 0.178", "O -0.293 -1.836 -1.160", "O -1.488 -2.653 1.106", "H 2.648 3.001 -1.246", "H 1.571 0.983 -2.241", "H 0.241 3.086 -1.895", "H 0.241 0.151 1.100", "H 1.764 1.865 1.925", "H 3.317 -2.290 0.821", "H 2.814 0.029 0.439", "H 3.858 -1.260 -1.294", "H -0.712 -0.910 -1.351", "H -3.120 0.119 0.938", "H -2.241 0.813 -0.584", "H -2.358 1.778 0.688", "H 0.882 -1.681 -0.856", "H -0.730 -2.163 -0.321", "H -0.845 -2.612 1.830", "H -2.158 -1.963 1.320"], "the products' complex": ["Ge -1.655 0.042 1.439", "Si -1.285 -2.058 0.340", "Ge -2.449 0.798 -2.683", "F -2.967 -2.514 0.378", "F 4.798 2.223 0.530", "F 0.547 -1.605 0.282", "O 1.365 0.373 -1.357", "O 2.041 -0.636 2.298", "O 2.471 1.614 0.808", "H -1.102 0.022 2.888", "H -3.150 0.432 1.556", "H -0.942 1.221 0.737", "H -0.877 -3.239 1.144", "H -1.223 -2.133 -1.140", "H -3.266 0.282 -1.489", "H -3.352 1.637 -3.606", "H -1.870 -0.389 -3.471", "H -1.298 1.682 -2.167", "H 1.027 -0.382 -0.823", "H 3.825 1.954 0.641", "H 0.568 0.821 -1.683", "H 1.498 -1.081 1.606", "H 2.840 -1.179 2.379", "H 2.084 1.269 -0.039", "H 2.374 0.849 1.432"]}, "run_times": ["search by a learned potential (OrbMol-v2) plus a model of solvation (25 atoms): 771 s on 32 vCPUs (Intel Xeon).", "convergence of saddles, with the descents to their ends, by B3LYP-D4 in C-PCM water, in PySCF, 5 runs (25 atoms): 559 to 1,251 s each on 8 vCPUs (AMD EPYC, Intel Xeon).", "relaxation of the lowest candidates by B3LYP-D4 in C-PCM water, in PySCF, 4 runs (25 atoms): 437 to 596 s each on 8 vCPUs (AMD EPYC, Intel Xeon).", "vibrations by B3LYP-D4 in C-PCM water, in PySCF, 7 runs (25 atoms): 602 to 829 s each on 16 vCPUs (AMD EPYC, Intel Xeon).", "search by a learned potential (OrbMol-v2) plus a model of solvation, 2 runs (11 to 14 atoms): 15 to 416 s each on 16 vCPUs (AMD EPYC, Intel Xeon).", "relaxation of the lowest candidates by B3LYP-D4 in C-PCM water, in PySCF, 5 runs (2 to 14 atoms): 12 to 109 s each on 4 vCPUs (AMD EPYC).", "vibrations by B3LYP-D4 in C-PCM water, in PySCF, 5 runs (2 to 14 atoms): 7 to 201 s each on 4 vCPUs (AMD EPYC).", "search by a learned potential (OrbMol-v2) plus a model of solvation, 3 runs (2 to 8 atoms): 11 to 27 s each on 4 vCPUs (AMD EPYC).", "def2-TZVPD single points in PySCF, in four functionals in SMD water, and in ωB97M-V also in C-PCM and a vacuum, 12 runs (2 to 25 atoms): 11 to 1,058 s each on 4 vCPUs (AMD EPYC, Intel Xeon)."]}